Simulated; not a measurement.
{"formula": "Li4Ge", "space_group": "P2_13", "property": "orbital make-up of the electronic states", "method": {"name": "r²SCAN, with Löwdin's projections of the states", "program": "our DFT code", "known_error": "In our tests on 61 crystals, our DFT code and VASP agreed within 0.05 eV on a centre and 1 point on a share nine times in ten, but another choice of orbitals often changes a share by 10 to 60% of itself, and typically moves a centre by 0.1 eV, or by 0.3 for an early metal's d and 0.7 for a metal's p."}, "notes": ["Our DFT code projects the states on free atoms' orbitals, made orthogonal by Löwdin's method, and our own script averages over energy, so counts and shares are approximate.", "A shell's centre is the mean energy of the middle 80% of its filled states, over all its element's atoms, and its marks are the means around their 10% and 90% points. Its count includes its share of the bonds, so a formally empty shell has one too.", "Energies are from the valence-band top, and states are counted down to −17 eV. A shell may have gaps between its marks, so its centre is a mean and needn't be a level. Weight in a distant band can pull a mark far out, and the centre too.", "The shares of the highest filled and the lowest empty state are means over any states that are degenerate with them. Those within 0.3 eV can differ, since a flatter band nearby can outweigh that state."], "caution": "Some of these results are doubtful; see the notes after them.", "structure": {"cell": {"a": 6.866}, "sites": [["Li", "4a", 0.3135, 0.3135, 0.3135], ["Li", "12b", 0.0666, 0.6242, 0.2041], ["Ge", "4a", 0.9502, 0.9502, 0.9502]], "relaxed_in": "r²SCAN", "starting_structure": "a calculated one from the Open Quantum Materials Database"}, "values": {"filled_shells": {"Ge 4s": {"electrons_per_atom": 1.6, "centre_eV": -7.74, "lower_mark_eV": -8.1, "upper_mark_eV": -5.6}, "Ge 4p": {"electrons_per_atom": 4.2, "centre_eV": -1.38, "lower_mark_eV": -2.6, "upper_mark_eV": -0.3}}, "shares_within_0.3_eV_of_the_valence_band_top_percent": {"Ge 4p": 83, "Ge 4s": 1, "the rest": 16}, "shares_within_0.3_eV_of_the_conduction_band_bottom_percent": {"Ge 4p": 13, "Ge 4s": 6, "the rest": 81}, "shares_of_the_highest_filled_state_percent": {"Ge 4p": 88, "the rest": 12}, "shares_of_the_lowest_empty_state_percent": {"Ge 4p": 11, "Ge 4s": 5, "the rest": 84}}, "ground_state": {"method": "r²SCAN", "program": "our DFT code", "energy_above_hull_meV_per_atom": 3, "magnetic_order": "none"}, "notes_on_the_results": {"notes": ["The rest of the states lies in shells that aren't named, such as most elements' outer s, or in no orbital, as between the atoms. At the conduction-band bottom it is so large that the named shells are a poor description. Most metals' empty p shells aren't projected on, so their neighbours' counts and shares take in part of that weight.", "The remaining notes are on the crystal's structure and ground state.", "In r²SCAN, a gap as narrow as this crystal's is often half the real one, or less."]}, "run_times": {"this_property": ["Our DFT code, r²SCAN single point with density of states (20 atoms, 5×5×5 k-mesh, 8×8×8 k-mesh for the density of states): 10 s on 16 vCPUs (AMD EPYC)."]}}